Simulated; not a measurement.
{"formula": "IrTaO4", "space_group": "I4_1md", "property": "electronic permittivity and Born charges", "method": {"name": "HSE06 perturbation theory, with the ions held, on the structure from r²SCAN", "program": "dft", "known_error": "In our tests of HSE06 on 19 crystals without moments, the electronic permittivity was typically 2% from the measured one, and at worst 35% too low."}, "notes": ["The indices and the reflectance, at normal incidence, hold well below the gap and above the vibrations, and the polarisability is by Clausius and Mossotti's relation. A single permittivity is a mean over directions, and the single index and the reflectance follow from the mean electronic permittivity. The principal indices are listed lowest first, and the birefringence is their spread.", "Tensors have x along a and y in the plane of a and b, and a Born tensor is that of the atom at its site's listed position, with a row for each direction of the field. An element's sites are numbered in the structure's order.", "The structure's stability wasn't tested in HSE06.", "The values leave out spin–orbit coupling.", "The remaining notes are on the crystal's structure and ground state.", "In our tests on compounds of Rh, Ir, Pd, Pt or Au with oxygen or a halogen, the gap in r²SCAN was typically 30 to 50% narrower than HSE06's, which may itself be too wide.", "With spin–orbit coupling a gap in r²SCAN is usually too narrow, so it needn't be nearer the real one than the gap without."], "caution": "Some of these results are doubtful; see the notes after them.", "values": {"electronic_permittivity": 6.27, "refractive_index": 2.5, "principal_refractive_indices": [2.465, 2.465, 2.578], "birefringence": 0.113, "reflectance_below_the_gap": 0.184, "electronic_polarisability_Å3_per_formula_unit": 10.4, "electronic_permittivity_tensor": [[6.08, 0, 0], [0, 6.08, 0], [0, 0, 6.65]], "born_charges_e": [{"site": "Ir", "mean": 1.69, "tensor": [[2.33, 0, 0], [0, 1.32, 0], [0, 0, 1.41]]}, {"site": "Ta", "mean": 7.24, "tensor": [[7.43, 0, 0], [0, 6.21, 0], [0, 0, 8.08]]}, {"site": "O1", "mean": -2.7, "tensor": [[-0.9, 0, 0], [0, -4.25, -0.42], [0, 0.22, -2.95]]}, {"site": "O2", "mean": -1.76, "tensor": [[-0.72, 0, 0], [0, -2.78, 0.69], [0, -0.18, -1.79]]}]}, "structure": {"cell": {"a": 6.756, "c": 5.97}, "sites": [["Ir", "4a", 0, 0, 0], ["Ta", "4a", 0, 0, 0.4809], ["O", "8b", 0, 0.1978, 0.7387], ["O", "8b", 0, 0.2054, 0.2591]], "relaxed_in": "r²SCAN", "starting_structure": "a calculated one from the Alexandria database"}, "ground_state": {"method": "r²SCAN", "program": "dft", "energy_above_hull_meV_per_atom": 95, "magnetic_order": "none"}, "notes_on_the_results": {"notes": ["Where the gap without exact exchange is narrow or closed, as it is here, HSE06's electronic permittivity can be far off."]}, "run_times": {"this_property": ["HSE06 single point (12 atoms, 4×4×4 k-mesh): 26 s on 16 vCPUs (AMD EPYC).", "HSE06 DFPT permittivity and Born charges with their ground state (12 atoms, 4×4×4 k-mesh): 2.8 min on 16 vCPUs (AMD EPYC).", "Together these used 52 vCPU-minutes."]}}